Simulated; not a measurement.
{"material": "Fm-3m ErSb(100) on Fm-3m HfC(100)", "family": "joints between two conductors", "design": {"substrate": "HfC", "film": "ErSb", "fit": 1}, "method": "One abrupt interface between two stoichiometric slabs in vacuum, at 0 K, with the film strained to the substrate. Indices are on the axes of each space group's standard setting. Each crystal was relaxed beforehand in r²SCAN+rVV10 in VASP. The learned potential PET-MAD ranked its faces and endings, and with D3 chose the arrangement, and but for magnetic metals and some other magnets set the film's thinning and inner displacements and each slab's far face, which DFT holds as they are. r²SCAN+rVV10 in our DFT code (PAW, 480 eV, dipole correction) relaxed up to 6 Å on each side of the interface, and the same atoms of each slab alone, for up to three pairs of endings. The values are those of the pair with the highest work of separation less the cost of its two cuts, which is the potential's less what the bare slabs gain in DFT.", "check_against_measurements": {"summary": "The works were compared with published values for 30 pairs. The 6 pairs of solid elements, whose values rest on estimated surface energies, were 0.27 J/m² off (root mean square), but the 24 of a metal on a carbide, nitride or boride, mostly measured as liquid drops and then raised by 28% (the median by which the solid metals' calculated surface energies exceed their liquids' measured surface tensions), were 1.3 J/m² too high on average, and their differences hardly beat predicting none (1.15 against 1.26 J/m²). The work functions of 41 faces, nearly all of elements, were 0.31 eV off, and 0.11 eV too low on average. Works between other compounds, and the distance, are unchecked. About a fifth of the library was added after this comparison: most of its magnets, ordered alloys and semimetals, every crystal of over 24 atoms, and those with Pr, Nd or a noble gas.", "properties": {"work of separation": {"bar": "missed, with an error in a change of 1.18 J/m², against a bar of 0.45 and 1.44 for predicting no change", "least_change_taken_as_resolved": "1.45 J/m²"}, "contact potential": {"bar": "missed, with an error in a change of 0.41 eV, against a bar of 0.30 and 0.82 for predicting no change", "least_change_taken_as_resolved": "0.45 eV"}}}, "known_limit": "Where our DFT code holds a lanthanide's 4f shell in the core, it uses pslibrary's PAW files with an added f projector. That projector was set by agreement with VASP, so a repeat in VASP isn't wholly independent.", "warnings": ["The 4f electrons of Er are held in the core, as for a trivalent atom, by pslibrary's PAW files with an added f projector that was set by agreement with VASP.", "Nothing tests how far the two crystals would react in time, or whether this interface could be grown. Other faces, endings or oxygen contents can give very different values."], "caution": "Some of these results are doubtful; see the notes after them.", "substrate": {"formula": "HfC", "space_group": "Fm-3m", "lattice_lengths_A": [4.632, 4.632, 4.632], "face": "(100)", "cells_in_the_ending": 1, "outer_planes_before_relaxing": "HfC, HfC at 2.3 Å", "on_the_relaxed_bare_face": "each element's outermost atom lies at a depth of 0.0 Å for C and 0.1 Å for Hf", "bare_work_function_eV": 4.17}, "film": {"formula": "ErSb", "space_group": "Fm-3m", "lattice_lengths_A": [6.12, 6.12, 6.12], "face": "(100)", "cells_in_the_ending": 1, "outer_planes_before_relaxing": "ErSb, ErSb at 3.1 Å", "on_the_relaxed_bare_face": "each element's outermost atom lies at a depth of 0.0 Å for Sb and 0.2 Å for Er", "note": "The lattice lengths are the unstrained crystal's, and the bare levels the strained film's.", "bare_work_function_eV": 4.13}, "fit": "5 cells of ErSb(100) on 9 of HfC(100), with [031] along [011], in 96.6 Å² and 130 atoms; the film is strained by +1.6% and +1.6% in the plane and −0.1% along its normal", "values": {"work_of_separation_J_per_m2": 1.1, "shortest_distance_across_A": 2.26, "contact_potential_eV": -0.04}, "standard_errors": {"contact_potential_eV": 0.06}, "definitions": {"work_of_separation_J_per_m2": "The energy to part the interface into two relaxed slabs, with the film still strained.", "shortest_distance_across_A": "The shortest distance between an atom of the substrate and one of the film.", "contact_potential_eV": "The film's work function less the substrate's, on the bare faces that join.", "standard_errors": "Rough allowances for tied endings, a field in a slab, charge in r²SCAN's bands or a semimetal's gap on the k-mesh. They aren't statistical, and leave out the method's own error."}, "search": ["the learned potential PET-MAD, with D3's dispersion, relaxed 32 placings, and has a work of separation of 1.13 J/m² for this one", "HfC ends, before relaxing and in one cell of its face, in HfC, HfC at 2.3 Å", "ErSb ends, before relaxing and in one cell of its face, in ErSb, ErSb at 3.1 Å", "the potential has no spin, and was given Y in place of Er"], "other_endings": [], "bonding": "shortest distance across 2.26 Å (Sb–C, the film's atom first); contacts within 1.17 times their covalent radii and 0.7 Å of both atoms' shortest: Sb–C 1.0 per nm² at 2.26 Å, Er–C 4.1 per nm² at 2.60–2.70 Å, Sb–Hf 4.1 per nm² at 3.10–3.12 Å, Er–Hf 5.2 per nm² at 3.28–3.39 Å", "structure": {"cell_A": [[9.826, 0.0, 0.0], [0.0, 9.826, 0.0], [0.0, 0.0, 34.56]], "symbols": "Hf C Hf C Hf C Hf C Hf C Hf C Hf C Hf C Hf C Hf C Hf C Hf C Hf C Hf C Hf C Hf C Hf C Hf C Hf C Hf C Hf C Hf C Hf C Hf C Hf C Hf C Hf C Hf C Hf C Hf C Hf C Hf C Hf C Hf C Hf C Hf C Hf C Hf C Hf C Hf C Hf C Hf C Hf C Hf C Hf C Er Sb Er Sb Er Sb Er Sb Er Sb Er Sb Er Sb Er Sb Er Sb Er Sb Er Sb Er Sb Er Sb Er Sb Er Sb Er Sb Er Sb Er Sb Er Sb Er Sb", "substrate_atoms": 90, "positions_from_the_learned_potential_A": [[9.83, 9.83, 6.64], [1.64, 1.63, 6.56], [1.64, 1.64, 8.9], [9.82, 9.82, 8.85], [0.0, 0.0, 11.18], [1.64, 1.64, 11.18], [1.63, 1.66, 13.49], [0.01, 0.01, 13.51], [0.01, 9.78, 15.76], [1.66, 1.72, 15.94], [9.83, 3.28, 6.64], [1.64, 4.91, 6.56], [1.64, 4.91, 8.9], [9.82, 3.27, 8.85], [-0.0, 3.28, 11.18], [1.64, 4.91, 11.18], [1.65, 4.9, 13.44], [9.82, 3.26, 13.51], [9.82, 3.32, 15.76], [1.6, 4.92, 15.74], [9.83, 6.55, 6.64], [1.64, 8.19, 6.56], [1.64, 8.19, 8.9], [9.82, 6.55, 8.85], [-0.0, 6.55, 11.18], [1.64, 8.19, 11.18], [1.65, 8.2, 13.44], [9.82, 6.55, 13.45], [0.0, 6.56, 15.56], [1.64, 8.15, 15.74], [3.27, 9.83, 6.64], [4.91, 1.63, 6.56], [4.91, 1.64, 8.9], [3.27, 9.82, 8.85], [3.28, -0.0, 11.18], [4.91, 1.64, 11.18], [4.91, 1.64, 13.48], [3.27, 0.01, 13.52], [3.22, 0.01, 15.72], [4.91, 1.64, 15.72], [3.27, 3.28, 6.64], [4.91, 4.91, 6.56], [4.91, 4.91, 8.9], [3.27, 3.27, 8.85], [3.28, 3.28, 11.18], [4.91, 4.91, 11.18], [4.93, 4.93, 13.49], [3.29, 3.28, 13.53], [3.29, 3.34, 15.73], [5.0, 4.88, 15.92], [3.27, 6.55, 6.64], [4.91, 8.19, 6.56], [4.91, 8.19, 8.9], [3.27, 6.55, 8.85], [3.28, 6.55, 11.18], [4.91, 8.19, 11.18], [4.9, 8.17, 13.49], [3.29, 6.54, 13.51], [3.23, 6.54, 15.75], [4.83, 8.21, 15.92], [6.55, 9.83, 6.64], [8.19, 1.63, 6.56], [8.19, 1.64, 8.9], [6.55, 9.82, 8.85], [6.55, -0.0, 11.18], [8.19, 1.64, 11.18], [8.21, 1.62, 13.49], [6.54, 9.81, 13.52], [6.55, 9.78, 15.71], [8.17, 1.55, 15.9], [6.55, 3.28, 6.64], [8.19, 4.91, 6.56], [8.19, 4.91, 8.9], [6.55, 3.27, 8.85], [6.55, 3.28, 11.18], [8.19, 4.91, 11.18], [8.18, 4.9, 13.44], [6.56, 3.26, 13.52], [6.61, 3.26, 15.72], [8.19, 4.95, 15.75], [6.55, 6.55, 6.64], [8.19, 8.19, 6.56], [8.19, 8.19, 8.9], [6.55, 6.55, 8.85], [6.55, 6.55, 11.18], [8.19, 8.19, 11.18], [8.18, 8.2, 13.44], [6.54, 6.56, 13.51], [6.6, 6.56, 15.76], [8.22, 8.19, 15.74], [2.93, 5.5, 27.75], [3.92, 8.45, 28.0], [3.92, 8.44, 24.84], [2.94, 5.5, 24.76], [2.98, 5.52, 21.71], [3.92, 8.49, 21.69], [4.12, 8.31, 18.53], [2.86, 5.47, 18.67], [4.9, 1.57, 27.75], [5.89, 4.52, 28.0], [5.89, 4.51, 24.84], [4.9, 1.57, 24.76], [4.9, 1.57, 21.76], [5.89, 4.48, 21.7], [5.72, 4.7, 18.56], [4.93, 1.59, 17.97], [8.83, 3.53, 27.75], [9.82, 6.48, 28.0], [9.82, 6.48, 24.84], [8.83, 3.53, 24.76], [8.85, 3.5, 21.72], [9.82, 6.48, 21.82], [9.82, 6.46, 18.88], [8.8, 3.61, 18.69], [0.97, 9.43, 27.75], [1.96, 2.55, 28.0], [1.96, 2.55, 24.84], [0.97, 9.43, 24.76], [0.96, 9.48, 21.72], [2.0, 2.56, 21.69], [1.8, 2.35, 18.53], [1.01, 9.33, 18.68], [6.87, 7.46, 27.75], [7.85, 0.59, 28.0], [7.85, 0.58, 24.84], [6.87, 7.46, 24.76], [6.83, 7.45, 21.72], [7.81, 0.59, 21.7], [8.01, 0.75, 18.57], [6.97, 7.51, 18.7]], "relaxed_positions_A": [[9.83, 9.83, 6.64], [1.64, 1.63, 6.56], [1.64, 1.64, 8.9], [9.82, 9.82, 8.85], [0.0, 0.0, 11.18], [1.64, 1.64, 11.18], [1.62, 1.65, 13.49], [0.01, 0.02, 13.52], [0.01, 9.78, 15.78], [1.66, 1.73, 15.97], [9.83, 3.28, 6.64], [1.64, 4.91, 6.56], [1.64, 4.91, 8.9], [9.82, 3.27, 8.85], [0.0, 3.28, 11.18], [1.64, 4.91, 11.18], [1.65, 4.9, 13.46], [9.82, 3.26, 13.52], [9.81, 3.32, 15.78], [1.59, 4.93, 15.76], [9.83, 6.55, 6.64], [1.64, 8.19, 6.56], [1.64, 8.19, 8.9], [9.82, 6.55, 8.85], [0.0, 6.55, 11.18], [1.64, 8.19, 11.18], [1.65, 8.2, 13.45], [9.82, 6.55, 13.47], [-0.0, 6.56, 15.59], [1.63, 8.15, 15.75], [3.27, 9.83, 6.64], [4.91, 1.63, 6.56], [4.91, 1.64, 8.9], [3.27, 9.82, 8.85], [3.28, 0.0, 11.18], [4.91, 1.64, 11.18], [4.91, 1.64, 13.49], [3.27, 0.01, 13.53], [3.23, 0.01, 15.74], [4.91, 1.64, 15.75], [3.27, 3.28, 6.64], [4.91, 4.91, 6.56], [4.91, 4.91, 8.9], [3.27, 3.27, 8.85], [3.28, 3.28, 11.18], [4.91, 4.91, 11.18], [4.92, 4.93, 13.49], [3.28, 3.28, 13.54], [3.29, 3.32, 15.75], [5.01, 4.88, 15.95], [3.27, 6.55, 6.64], [4.91, 8.19, 6.56], [4.91, 8.19, 8.9], [3.27, 6.55, 8.85], [3.28, 6.55, 11.18], [4.91, 8.19, 11.18], [4.9, 8.17, 13.49], [3.29, 6.54, 13.52], [3.23, 6.54, 15.77], [4.82, 8.21, 15.96], [6.55, 9.83, 6.64], [8.19, 1.63, 6.56], [8.19, 1.64, 8.9], [6.55, 9.82, 8.85], [6.55, 0.0, 11.18], [8.19, 1.64, 11.18], [8.21, 1.63, 13.49], [6.54, 9.82, 13.53], [6.54, 9.78, 15.73], [8.16, 1.54, 15.94], [6.55, 3.28, 6.64], [8.19, 4.91, 6.56], [8.19, 4.91, 8.9], [6.55, 3.27, 8.85], [6.55, 3.28, 11.18], [8.19, 4.91, 11.18], [8.18, 4.9, 13.46], [6.56, 3.27, 13.53], [6.6, 3.26, 15.74], [8.2, 4.95, 15.76], [6.55, 6.55, 6.64], [8.19, 8.19, 6.56], [8.19, 8.19, 8.9], [6.55, 6.55, 8.85], [6.55, 6.55, 11.18], [8.19, 8.19, 11.18], [8.17, 8.2, 13.45], [6.53, 6.56, 13.52], [6.59, 6.56, 15.79], [8.22, 8.19, 15.76], [2.94, 5.5, 27.69], [3.93, 8.45, 27.94], [3.93, 8.45, 24.78], [2.94, 5.5, 24.7], [2.97, 5.49, 21.69], [3.93, 8.49, 21.66], [4.16, 8.29, 18.5], [2.85, 5.49, 18.69], [4.91, 1.57, 27.69], [5.89, 4.52, 27.94], [5.89, 4.52, 24.78], [4.91, 1.57, 24.7], [4.91, 1.57, 21.74], [5.89, 4.48, 21.66], [5.68, 4.73, 18.52], [4.92, 1.6, 18.01], [8.84, 3.54, 27.69], [9.82, 6.48, 27.94], [9.82, 6.48, 24.78], [8.84, 3.54, 24.7], [8.83, 3.5, 21.7], [9.82, 6.48, 21.79], [9.82, 6.45, 18.86], [8.81, 3.62, 18.71], [0.97, 9.43, 27.69], [1.96, 2.55, 27.94], [1.96, 2.55, 24.78], [0.98, 9.43, 24.7], [0.99, 9.46, 21.7], [2.0, 2.55, 21.66], [1.77, 2.31, 18.5], [0.99, 9.31, 18.7], [6.87, 7.47, 27.69], [7.86, 0.59, 27.94], [7.86, 0.59, 24.78], [6.87, 7.47, 24.7], [6.84, 7.47, 21.7], [7.82, 0.59, 21.67], [8.04, 0.78, 18.53], [6.98, 7.49, 18.72]], "largest_force_eV_per_A": 0.023}, "notes_on_the_results": {"warnings": ["ErSb has few states at its Fermi level, which its faces, strain or doping can therefore move, and it's calculated without spin–orbit coupling. On this k-mesh its slab shows a gap of 0.11 eV, within which that level is unsure, and the standard errors allow half of it."]}, "run_times": ["structure search with the learned potential PET-MAD and D3 (130 atoms): 132 s on 16 vCPUs (AMD EPYC).", "r²SCAN+rVV10 relaxation of a slab in our DFT code, 3 runs (40 to 130 atoms): 28 to 401 s each on 16 vCPUs (AMD EPYC).", "r²SCAN+rVV10 single point of a slab in our DFT code (130 atoms): 983 s on 60 vCPUs (Intel Xeon).", "r²SCAN+rVV10 single point of a slab in our DFT code, 2 runs (40 to 90 atoms): 78 to 261 s each on 16 vCPUs (AMD EPYC, Intel Xeon)."]}